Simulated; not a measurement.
{"step": "CH3N(CH)CH3* → N(CH3)2* + CH*", "face": "D0₂₃-ZrAl₃(110)", "about": "Part of a network of reactions for the thermal atomic layer deposition of ZrAl3 on itself. The slab was cut from the crystal at rev-vdW-DF2's lattice (a = 4.007, c = 17.296 Å), and is 8.6 Å thick, with its lowest 57% of atoms held and Al outermost. In rev-vdW-DF2 it had the lowest surface energy of 26 endings of 5 low-index faces that aren't polar, each in its smallest cell, at chemical potentials midway between those of the film's equilibria with its two neighbouring solids. In rev-vdW-DF2's tests of this slab with Cl, CO and an adatom, a finer k-mesh than the energies' moved an energy of adsorption by up to 0.03 eV (1.9%), a wider cell (where the site was the same) by 0.01 eV (0.7%), and more held layers by 0.05 eV (3.6%), where the percentages are of those energies' mean size. The film is taken to be this form of the crystal, though it may grow in another, or be amorphous.", "method": "Plane-wave PAW DFT in our DFT code. rev-vdW-DF2 made the structures and vibrations, from starts that learned potentials proposed, and r²SCAN+rVV10, optB88-vdW and RPBE are single points on those structures. optB88-vdW is close kin to rev-vdW-DF2, so their agreement shows little, and RPBE has no dispersion, so it binds large fragments too weakly. A star marks what is adsorbed. Each fragment is alone in its cell on a clean face, where a film that grows is crowded and rough. Energies are electronic, with no zero-point energy unless they say so. The slab is Al66Zr18, with its lowest 48 atoms held, in a cell of 1.47 nm² by 25 Å, with a dipole correction. Its k-mesh is 2×2 shifted for structures and 3×3 shifted for energies, which are extrapolated from a Gaussian smearing of 0.2 eV. Each energy had a search for lower electronic states. rev-vdW-DF2's also tested for a magnet, and the other methods have spin only where it found one. Wavenumbers are with the slab held still, so by the reduced mass the stretch of a bond to one of its atoms is too low, by up to about half where that atom is much the lighter. Reactants and products are each at their lowest found, and apart, from runs that aren't among those timed here. Atoms count as bonded within 1.22 times the sum of their covalent radii plus 0.1 Å, and hollows of different stacking aren't told apart.", "search": "The learned potential PET-MAD began 18 scans and 40 guesses with the bonds half made, and refined the lowest, which it also tried at 24 other places. Another learned potential climbed from 32 copies of the lowest tops. DFT tried 3 of the lowest paths, and a lower one may exist. Moves between sites and conformers are taken to be faster than the step. One calculator jumped between all these structures, which is the likely cause of any warning on its trajectory's energy.", "known_errors": ["Against 15 barriers of small molecules on Ru, Rh, Ir and NiAl, derived from measurements (three are those of functionals that match molecular beams, one of them RPBE), the mean absolute error was 0.41 eV (46% of the mean size) in rev-vdW-DF2, 0.50 (55%) in r²SCAN+rVV10, 0.35 (39%) in optB88-vdW and 0.16 (18%) in RPBE. On average rev-vdW-DF2 put the 7 from the gas 0.56 eV (77%) too low, the 5 splittings on the surface 0.29 eV (31%) too low and the 3 recombinations 0.28 eV (22%) too high. In rev-vdW-DF2, 29 differences between them of over 0.2 eV (0.87 on average) were 58% off, and 86% had the right sign. So rev-vdW-DF2 missed our pass mark (0.2 eV and 25%, with differences under 50% off and 85% right in sign). RPBE met it. Trends between faces are barely tested. No measured case had a halogen, a precursor or a large ligand, or was on Mo or a silicide.", "A random 162 steps were searched again on PET-MAD alone, about three times as hard and from another seed. In rev-vdW-DF2 its top was over 0.1 eV lower (about 14% of a typical barrier) in 24, and that much higher in 11. Only 10 of the lower ones were converged saddles that lead to the products, and those were at most 0.5 eV lower.", "As a test of the program alone, VASP made r²SCAN+rVV10 single points on the same structures for 1099 steps of smaller fragments without spin. Its barriers differed from our DFT code's by a mean 0.004 eV (0.6% of their mean size), and by at most 0.03."], "outcome": "The top is a saddle that was converged on DFT's forces, with a negative curvature along its mode. DFT relaxations from its two sides gave the structures before and after it. Those could stop at 0.05 eV/Å, so either may be a shelf and no true minimum.", "top_above_the_reactants_eV": {"rev-vdW-DF2": 0.74, "r²SCAN+rVV10": 0.82, "optB88-vdW": 0.68, "RPBE": 0.68, "range": "0.14 eV, 19% of their mean size (0.14 eV without RPBE)"}, "reaction_energy_eV": {"rev-vdW-DF2": -1.36, "r²SCAN+rVV10": -1.54, "optB88-vdW": -1.43, "RPBE": -1.35, "range": "0.19 eV, 13% of their mean size (0.18 eV without RPBE)", "signs": "agree"}, "rates": {"about": "By transition-state theory, at kT/h over the highest in free energy of the top and the two sides, with no tunnelling, diffusion or count of equivalent paths. Where two fragments meet, a constant is per site, and is to be multiplied by both coverages. The adsorbate's atoms vibrate harmonically on a rigid slab, with imaginary modes and those under 50 cm⁻¹ raised to that, which understates the entropy of what is loosely bound.", "°C": [200, 300, 400], "forward": {"rev-vdW-DF2_zero_point_change_to_the_top_eV": -0.09, "rev-vdW-DF2_prefactor_over_the_top_at_300_°C_per_s": "2.1e+13", "log10_rate_constant_per_s": {"rev-vdW-DF2": [6.4, 7.7, 8.6], "r²SCAN+rVV10": [5.6, 7.0, 8.0], "optB88-vdW": [7.0, 8.2, 9.0], "RPBE": [7.0, 8.2, 9.0], "range": [1.4, 1.2, 1.0], "range_without_RPBE": [1.4, 1.2, 1.0]}}, "backward": {"rev-vdW-DF2_zero_point_change_to_the_top_eV": -0.02, "rev-vdW-DF2_prefactor_over_the_top_at_300_°C_per_s": "8.3e+12", "log10_rate_constant_per_s": {"rev-vdW-DF2": [-9.2, -5.3, -2.6], "r²SCAN+rVV10": [-12.0, -7.6, -4.5], "optB88-vdW": [-9.4, -5.5, -2.7], "RPBE": [-8.5, -4.7, -2.1], "range": [3.5, 2.9, 2.4], "range_without_RPBE": [2.8, 2.3, 1.9]}}}, "in_rev-vdW-DF2": {"apart": {"CH3N(CH)CH3*": "C to 2 Al and 1 Zr; N to 1 Al", "N(CH3)2*": "N to 2 Al", "CH*": "C to 2 Al and 2 Zr"}, "along_the_path": {"before": {"eV_against_the_top_on_the_structures_mesh": -0.74, "parting_C1–N3_Å": 1.51, "bonded": "C to 2 Al and 1 Zr; N to 1 Al"}, "top": {"eV_against_the_top_on_the_structures_mesh": 0.0, "parting_C1–N3_Å": 2.25, "bonded": "C to 2 Al and 1 Zr; N to 1 Al"}, "after": {"eV_against_the_top_on_the_structures_mesh": -2.0, "parting_C1–N3_Å": 3.32, "bonded": "C to 2 Al and 2 Zr; N to 2 Al"}}, "at_the_top": {"bonds_to_the_slab_Å": {"C1–Al(s)": [1.94, 2.21], "C1–Zr(s)": [2.31], "N3–Al(s)": [1.87]}, "own_bonds_Å": {"N3–C4": 1.45, "N3–C8": 1.45}, "bader_charge_e": -1.9, "bader_charges_e": {"C1": -1.4, "N3": -1.22, "C4": 0.34, "C8": 0.34}, "work_function_eV": {"clean": 4.21, "with_it": 3.88}, "d_band_centre_of_the_bonded_atoms_when_clean_eV": 1.24, "largest_move_of_a_slab_atom_Å": 0.24, "wavenumbers_cm-1": "232i 71 109 129 205 218 245 266 278 415 496 528 621 874 936 1030 1063 1107 1161 1225 1381 1401 1413 1428 1430 1448 2868 2873 2908 2913 2975 2979 3032", "structure_Å": "C1 0.00 0.00 0.74; H2 0.38 -0.52 1.63; N3 0.42 1.83 1.98; C4 -0.70 2.03 2.87; H5 -1.62 2.22 2.30; H6 -0.86 1.16 3.53; H7 -0.52 2.92 3.52; C8 1.65 1.50 2.68; H9 1.51 0.66 3.37; H10 2.00 2.37 3.27; H11 2.44 1.24 1.96; Zr(s) 0.86 -0.35 -1.38; Al(s) 0.34 2.10 0.13; Al(s) -1.83 0.06 0.09"}}, "run_times": ["a search for a fragment's poses with the learned potential PET-MAD (95 atoms): 591 s on 16 vCPUs (AMD EPYC).", "a search for a step's saddles with the learned potential PET-MAD (95 atoms): 1,883 s on 16 vCPUs (Intel Xeon).", "rev-vdW-DF2 search for a saddle and its ends in our DFT code, with the learned potential PET-MAD choosing the steps, 2 runs (95 atoms): 451 to 534 s each on 16 vCPUs (AMD EPYC, Intel Xeon).", "rev-vdW-DF2 relaxation of a slab in our DFT code (84 atoms): 34 s on 16 vCPUs (Intel Xeon).", "rev-vdW-DF2 single point on a slab in our DFT code, with a search for lower electronic states, 3 runs (84 to 95 atoms): 63 to 272 s each on 16 vCPUs (AMD EPYC, Intel Xeon).", "r²SCAN+rVV10 single point on a slab in our DFT code, with a search for lower electronic states, 2 runs (84 to 95 atoms): 99 to 160 s each on 16 vCPUs (AMD EPYC).", "optB88-vdW single point on a slab in our DFT code, with a search for lower electronic states, 2 runs (84 to 95 atoms): 56 to 65 s each on 16 vCPUs (AMD EPYC).", "RPBE single point on a slab in our DFT code, with a search for lower electronic states, 2 runs (84 to 95 atoms): 31 to 33 s each on 16 vCPUs (AMD EPYC).", "searches for saddles and their ends with a learned potential, and not DFT (95 atoms): 45 s on one shared H100.", "rev-vdW-DF2 force constants of an adsorbate by finite differences in our DFT code, 2 runs (95 atoms): 1,219 to 1,529 s each on 16 vCPUs (Intel Xeon)."]}